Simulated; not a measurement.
{"formula": "Sc4V2In3N3", "space_group": "C2/c", "property": "electric field gradients and quadrupole couplings", "method": {"name": "r²SCAN", "program": "dft", "known_error": "In our tests on 74 crystals, none a known magnet or with a U, 83 quadrupole couplings lay typically 10% from the measured ones, but small ones can be far off, and in four salts with nearly degenerate d orbitals Fe's Mössbauer splittings were mostly 1.6 to 3 times too large."}, "notes": ["The gradients are for atoms at rest. Vzz is the tensor's principal value of largest size. A coupling is the size of eQVzz/h, for the isotope's tabulated quadrupole moment Q (Stone, IAEA, INDC(NDS)-0833, 2021). A site's number counts its element's sites in the structure's order.", "Spin–orbit coupling is left out, which can move the gradients at and beside In. In our tests it moved some heavy elements' by next to nothing, and Bi's in Bi₂Se₃ by over half.", "The gradients are those of the magnetic state, whose order, uneven filling of the orbitals or slight distortion can give a site a gradient or an asymmetry that the structure's symmetry forbids. Where it makes a site's atoms differ, the largest is given. An NQR line leaves out the hyperfine field of that order, which would split it."], "caution": "The crystal's structure or ground state is in some doubt; see the notes after the results.", "values": {"sites": {"Sc1": {"Vzz_1e21_V_per_m2": 1.31, "asymmetry": 0.27, "isotope": "45Sc", "quadrupole_coupling_size_MHz": 6.96, "highest_NQR_line_MHz": 1.48}, "Sc2": {"Vzz_1e21_V_per_m2": 1.29, "asymmetry": 0.27, "isotope": "45Sc", "quadrupole_coupling_size_MHz": 6.85, "highest_NQR_line_MHz": 1.46}, "V": {"Vzz_1e21_V_per_m2": 2.08, "asymmetry": 0.45, "isotope": "51V", "quadrupole_coupling_size_MHz": 2.62, "highest_NQR_line_MHz": 0.549}, "In1": {"Vzz_1e21_V_per_m2": -24.6, "asymmetry": 0.21, "Vzz_axis": "at 90° to its shortest bond (to In)", "isotope": "115In", "quadrupole_coupling_size_MHz": 460, "highest_NQR_line_MHz": 76.4}, "In2": {"Vzz_1e21_V_per_m2": -24.4, "asymmetry": 0.22, "Vzz_axis": "at 90° to its shortest bond (to In)", "isotope": "115In", "quadrupole_coupling_size_MHz": 456, "highest_NQR_line_MHz": 75.7}, "N1": {"Vzz_1e21_V_per_m2": 1.96, "asymmetry": 0.02, "isotope": "14N", "quadrupole_coupling_size_MHz": 0.969, "highest_NQR_line_MHz": 0.73}, "N2": {"Vzz_1e21_V_per_m2": -0.96, "asymmetry": 0.16, "isotope": "14N", "quadrupole_coupling_size_MHz": 0.477, "highest_NQR_line_MHz": 0.376}}}, "structure": {"cell": {"a": 9.569, "b": 5.535, "c": 14.665, "beta": 102.52}, "sites": [["Sc", "8f", 0.1112, 0.0841, 0.0827], ["Sc", "8f", 0.2229, 0.0824, 0.4173], ["V", "8f", 0.0572, 0.4187, 0.9271], ["In", "4e", 0, 0.8952, 0.25], ["In", "8f", 0.1562, 0.4265, 0.25], ["N", "4c", 0.25, 0.25, 0], ["N", "8f", 0.083, 0.2506, 0.5]], "relaxed_in": "r²SCAN", "starting_structure": "a calculated one from the Open Quantum Materials Database"}, "ground_state": {"method": "r²SCAN", "program": "dft", "energy_above_hull_meV_per_atom": 72, "magnetic_order": "antiferromagnetic"}, "notes_on_the_results": {"notes": ["By Löwdin's projections, In1's p orbital along the axis of Vzz holds 1.12 electrons, and the two across it 0.66 each on average; In2's p orbital along the axis of Vzz holds 1.12 electrons, and the two across it 0.66 each on average. These counts move charge from anions to cations, so they compare only between sites with like neighbours, and to about 0.03 electron. In our tests such counts followed large changes of a gradient, but not always those of about 10%.", "At Sc1, Sc2, V, N1 and N2, a coarser mesh of k-points may change the gradient by up to a quarter, or by 0.04 × 10²¹ V/m² where it is small.", "The remaining notes are on the crystal's structure and ground state.", "Only some starts reach its moments, and DFT often gives such a metal moments that the real one lacks, so this one's may not be real."]}, "run_times": {"this_property": ["r²SCAN single point with electric field gradients, 2 runs (24 atoms, spin-polarised): 2.9 min (243 k-points) and 6.6 min (576 k-points) on 16 vCPUs (Intel Xeon).", "r²SCAN single point (24 atoms, 243 k-points, spin-polarised): 4.7 min on 16 vCPUs (Intel Xeon).", "Together these used 3.8 vCPU-hours."]}}